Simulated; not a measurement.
{"series": "decomposition of an adsorbed fragment, as the strain changes (reaction: BH₂* → BH* + H*; crystal: Ge; face: (001)-2×1; cover of the other sites: none; other atom's group: H; at the two atoms of one dimer (Ge–BH₂ and Ge–H))", "what_changes": "the strain", "about": "These values are gathered from the members' own records, and the series may have further members that aren't given here. A pair of members is compared in the methods that have both. The methods disagree on it if two put it in opposite orders, each by more than any stated margin, and it's otherwise too close to tell if one is within that margin. Signs are counted likewise. A percentage is null where the mean size is within the margin. Agreement between methods doesn't show that they're right.", "quantities": [{"quantity": "the barrier from the lowest earlier minimum on the surface to the saddle, in eV", "methods_and_checks": ["Plane-wave PAW DFT on slabs in the DFT code, with no zero-point terms. A learned potential proposed the structures, r²SCAN+rVV10 converged them, and any other method is a single point on those. This sort of step missed our check against measurements. Against a barrier that we estimated from the measured lifetime of SiH₃ on Si(001) and an assumed prefactor, with zero-point terms added and the lowest of our mechanisms, r²SCAN+rVV10 was 0.34 eV too low (36% of its size). On the same structures the error was 0.34 eV (37%) in HSE06-D3(BJ), 0.53 eV (56%) in rev-vdW-DF2, 0.40 eV (43%) in RPBE. RPBE has no dispersion term, so can put a state that dispersion binds, as it does a large adsorbed molecule, far too high. The methods' agreement is therefore also counted without it."], "members": [{"member": "strained by −3.0% in its plane", "note": "Its own record lists a doubt.", "r²SCAN+rVV10": 1.63, "HSE06-D3(BJ)": 1.76, "rev-vdW-DF2": 1.53, "RPBE": 1.6}, {"member": "strained by −1.5% in its plane", "note": "Its own record lists a doubt.", "r²SCAN+rVV10": 1.91, "HSE06-D3(BJ)": 2.07, "rev-vdW-DF2": 1.76, "RPBE": 1.83}, {"member": "none", "note": "Its own record lists a doubt.", "r²SCAN+rVV10": 2.0, "HSE06-D3(BJ)": 2.14, "rev-vdW-DF2": 1.84, "RPBE": 1.92}, {"member": "strained by +1.5% in its plane", "note": "Its own record lists a doubt.", "r²SCAN+rVV10": 1.72, "HSE06-D3(BJ)": 1.85, "rev-vdW-DF2": 1.61, "RPBE": 1.71}], "agreement": {"margin": 0.03, "all methods but RPBE": {"on_each_member's_sign": {"agree": 4, "disagree": 0}, "on_each_pair's_order": {"agree": 6, "disagree": 0}}, "all methods": {"on_each_member's_sign": {"agree": 4, "disagree": 0}, "on_each_pair's_order": {"agree": 6, "disagree": 0}}, "HSE06-D3(BJ) against r²SCAN+rVV10": {"on_each_member's_sign": {"agree": 4, "disagree": 0}, "on_each_pair's_order": {"agree": 6, "disagree": 0}, "mean_difference": 0.14, "mean_absolute_difference_as_percent_of_the_mean_size": 7.7, "mean_absolute_difference_in_changes_between_members_as_percent_of_their_mean_size": 7.7}, "rev-vdW-DF2 against r²SCAN+rVV10": {"on_each_member's_sign": {"agree": 4, "disagree": 0}, "on_each_pair's_order": {"agree": 6, "disagree": 0}, "mean_difference": -0.13, "mean_absolute_difference_as_percent_of_the_mean_size": 7.2, "mean_absolute_difference_in_changes_between_members_as_percent_of_their_mean_size": 16.9}, "RPBE against r²SCAN+rVV10": {"on_each_member's_sign": {"agree": 4, "disagree": 0}, "on_each_pair's_order": {"agree": 6, "disagree": 0}, "mean_difference": -0.05, "mean_absolute_difference_as_percent_of_the_mean_size": 2.8, "mean_absolute_difference_in_changes_between_members_as_percent_of_their_mean_size": 20.0}}}, {"quantity": "the largest rise on the whole way from the reactants to the products, any desorption included, in eV", "methods_and_checks": ["Plane-wave PAW DFT on slabs in the DFT code, with no zero-point terms. A learned potential proposed the structures, r²SCAN+rVV10 converged them, and any other method is a single point on those. This sort of step missed our check against measurements. Against a barrier that we estimated from the measured lifetime of SiH₃ on Si(001) and an assumed prefactor, with zero-point terms added and the lowest of our mechanisms, r²SCAN+rVV10 was 0.34 eV too low (36% of its size). On the same structures the error was 0.34 eV (37%) in HSE06-D3(BJ), 0.53 eV (56%) in rev-vdW-DF2, 0.40 eV (43%) in RPBE. RPBE has no dispersion term, so can put a state that dispersion binds, as it does a large adsorbed molecule, far too high. The methods' agreement is therefore also counted without it."], "members": [{"member": "strained by −3.0% in its plane", "note": "Its own record lists a doubt.", "r²SCAN+rVV10": 1.63, "HSE06-D3(BJ)": 1.76, "rev-vdW-DF2": 1.53, "RPBE": 1.6}, {"member": "strained by −1.5% in its plane", "note": "Its own record lists a doubt.", "r²SCAN+rVV10": 1.91, "HSE06-D3(BJ)": 2.07, "rev-vdW-DF2": 1.76, "RPBE": 1.83}, {"member": "none", "note": "Its own record lists a doubt.", "r²SCAN+rVV10": 2.0, "HSE06-D3(BJ)": 2.14, "rev-vdW-DF2": 1.84, "RPBE": 1.92}, {"member": "strained by +1.5% in its plane", "note": "Its own record lists a doubt.", "r²SCAN+rVV10": 1.72, "HSE06-D3(BJ)": 1.85, "rev-vdW-DF2": 1.61, "RPBE": 1.71}], "agreement": {"margin": 0.03, "all methods but RPBE": {"on_each_member's_sign": {"agree": 4, "disagree": 0}, "on_each_pair's_order": {"agree": 6, "disagree": 0}}, "all methods": {"on_each_member's_sign": {"agree": 4, "disagree": 0}, "on_each_pair's_order": {"agree": 6, "disagree": 0}}, "HSE06-D3(BJ) against r²SCAN+rVV10": {"on_each_member's_sign": {"agree": 4, "disagree": 0}, "on_each_pair's_order": {"agree": 6, "disagree": 0}, "mean_difference": 0.14, "mean_absolute_difference_as_percent_of_the_mean_size": 7.7, "mean_absolute_difference_in_changes_between_members_as_percent_of_their_mean_size": 7.7}, "rev-vdW-DF2 against r²SCAN+rVV10": {"on_each_member's_sign": {"agree": 4, "disagree": 0}, "on_each_pair's_order": {"agree": 6, "disagree": 0}, "mean_difference": -0.13, "mean_absolute_difference_as_percent_of_the_mean_size": 7.2, "mean_absolute_difference_in_changes_between_members_as_percent_of_their_mean_size": 16.9}, "RPBE against r²SCAN+rVV10": {"on_each_member's_sign": {"agree": 4, "disagree": 0}, "on_each_pair's_order": {"agree": 6, "disagree": 0}, "mean_difference": -0.05, "mean_absolute_difference_as_percent_of_the_mean_size": 2.8, "mean_absolute_difference_in_changes_between_members_as_percent_of_their_mean_size": 20.0}}}, {"quantity": "the reaction energy, in eV", "methods_and_checks": ["Plane-wave PAW DFT on slabs in the DFT code, with no zero-point terms. A learned potential proposed the structures, r²SCAN+rVV10 converged them, and any other method is a single point on those. This sort of step missed our check against measurements. Against a barrier that we estimated from the measured lifetime of SiH₃ on Si(001) and an assumed prefactor, with zero-point terms added and the lowest of our mechanisms, r²SCAN+rVV10 was 0.34 eV too low (36% of its size). On the same structures the error was 0.34 eV (37%) in HSE06-D3(BJ), 0.53 eV (56%) in rev-vdW-DF2, 0.40 eV (43%) in RPBE. RPBE has no dispersion term, so can put a state that dispersion binds, as it does a large adsorbed molecule, far too high. The methods' agreement is therefore also counted without it."], "members": [{"member": "strained by −3.0% in its plane", "note": "Its own record lists a doubt.", "r²SCAN+rVV10": -0.3, "HSE06-D3(BJ)": -0.18, "rev-vdW-DF2": -0.04, "RPBE": -0.03}, {"member": "strained by −1.5% in its plane", "note": "Its own record lists a doubt.", "r²SCAN+rVV10": -0.05, "HSE06-D3(BJ)": 0.08, "rev-vdW-DF2": 0.17, "RPBE": 0.15}, {"member": "none", "note": "Its own record lists a doubt.", "r²SCAN+rVV10": 0.01, "HSE06-D3(BJ)": 0.15, "rev-vdW-DF2": 0.23, "RPBE": 0.21}, {"member": "strained by +1.5% in its plane", "note": "Its own record lists a doubt.", "r²SCAN+rVV10": 0.01, "HSE06-D3(BJ)": 0.19, "rev-vdW-DF2": 0.23, "RPBE": 0.24}], "agreement": {"margin": 0.03, "all methods but RPBE": {"on_each_member's_sign": {"agree": 1, "disagree": 1, "too_close_to_tell": 2}, "on_each_pair's_order": {"agree": 5, "disagree": 0, "too_close_to_tell": 1}}, "all methods": {"on_each_member's_sign": {"agree": 0, "disagree": 1, "too_close_to_tell": 3}, "on_each_pair's_order": {"agree": 5, "disagree": 0, "too_close_to_tell": 1}}, "HSE06-D3(BJ) against r²SCAN+rVV10": {"on_each_member's_sign": {"agree": 1, "disagree": 1, "too_close_to_tell": 2}, "on_each_pair's_order": {"agree": 5, "disagree": 0, "too_close_to_tell": 1}, "mean_difference": 0.142, "mean_absolute_difference_as_percent_of_the_mean_size": 154.1, "mean_absolute_difference_in_changes_between_members_as_percent_of_their_mean_size": 19.2}, "rev-vdW-DF2 against r²SCAN+rVV10": {"on_each_member's_sign": {"agree": 1, "disagree": 1, "too_close_to_tell": 2}, "on_each_pair's_order": {"agree": 5, "disagree": 0, "too_close_to_tell": 1}, "mean_difference": 0.23, "mean_absolute_difference_as_percent_of_the_mean_size": 248.6, "mean_absolute_difference_in_changes_between_members_as_percent_of_their_mean_size": 12.1}, "RPBE against r²SCAN+rVV10": {"on_each_member's_sign": {"agree": 0, "disagree": 1, "too_close_to_tell": 3}, "on_each_pair's_order": {"agree": 5, "disagree": 0, "too_close_to_tell": 1}, "mean_difference": 0.225, "mean_absolute_difference_as_percent_of_the_mean_size": 243.2, "mean_absolute_difference_in_changes_between_members_as_percent_of_their_mean_size": 24.2}}}]}